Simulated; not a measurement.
{"formula": "Ac3CoO6", "space_group": "Cmc2_1", "property": "Bader charges", "method": {"name": "r²SCAN+U (U = 2.3 eV on Co), with Bader's analysis of the density", "program": "our DFT code", "known_error": "In our tests on over 100 crystals, our DFT code's and VASP's mean charges of an element differed by 0.01 e in the median, and by about 0.3 e at most, in perchlorates, where our DFT code's match a calculation with all the electrons."}, "notes": ["Sites are numbered by element in the order of the structure's list, and are given only where an element's atoms differ by 0.05 e or more.", "A Bader charge is not an oxidation state: in a salt it's usually smaller, and in an alloy it also counts how the atoms share the space.", "Our own script averages the atoms' charges, and gives any maximum of the density on a bond between two like atoms of a non-metal or metalloid to those atoms.", "The values leave out spin–orbit coupling.", "The remaining notes are on the crystal's structure and ground state.", "In our tests on oxides, the gap in r²SCAN with a U missed measured ones by 0.5 eV on average, and was about as often too wide as too narrow.", "r²SCAN+U can choose the wrong magnetic order, or give one to a crystal that really has none."], "caution": "The crystal's structure or ground state is in some doubt; see the notes after the results.", "values": {"mean_charges_e": {"Co": 1.55, "Ac": 2.26, "O": -1.39}, "charges_of_unlike_sites_e": {"O1": -1.31, "O2": -1.35, "O3": -1.38, "O4": -1.46}, "mean_basin_volumes_Å3": {"Co": 10.9, "Ac": 22.2, "O": 16.1}}, "structure": {"cell": {"a": 9.746, "b": 12.212, "c": 5.852}, "sites": [["Co", "4a", 0, 0.1862, 0], ["Ac", "4a", 0, 0.3933, 0.4264], ["Ac", "8b", 0.1966, 0.1108, 0.4638], ["O", "4a", 0, 0.0512, 0.1388], ["O", "4a", 0, 0.2143, 0.6921], ["O", "8b", 0.1485, 0.2579, 0.1637], ["O", "8b", 0.1588, 0.4892, 0.6993]], "relaxed_in": "r²SCAN+U (U = 2.3 eV on Co)", "starting_structure": "a calculated one from the Alexandria database"}, "ground_state": {"method": "r²SCAN+U", "program": "our DFT code", "energy_above_hull_meV_per_atom": 22, "magnetic_order": "ferromagnetic", "kind_of_order_is_decided_in_this_method": false}, "notes_on_the_results": {"notes": ["The remaining notes are on the crystal's structure and ground state.", "The magnetic order is undecided, since the lowest states are too close to rank with confidence."]}, "run_times": {"this_property": ["Our DFT code, r²SCAN+U single point with Bader charges (20 atoms, 128 k-points, spin-polarised): 2.2 min on 16 vCPUs (Intel Xeon)."]}}